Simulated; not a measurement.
{"formula": "Ag2SeS", "space_group": "Cm", "property": "relaxed structure and formation energy", "method": {"name": "r²SCAN", "program": "dft", "known_error": "On compounds other than oxides and halides in our tests, it missed measured formation enthalpies by 0.06 eV per atom and volumes by 1.6% on average. Its competing phases and elements may have used any of our builds. Put on one zero, their energies agreed within 0.13 meV per atom in nine of ten, but about one magnetic run in fifty ended in another state."}, "notes": ["A learned potential took the relaxation's first steps, and DFT finished it. No distortion of lower symmetry was looked for, except any that an order of spins or orbitals brings, so the crystal may be unstable against one.", "The hull is built from a list of measured and predicted phases of these elements, in the same method. Most of those were relaxed by a learned potential and then loosely by DFT, which in a few left the potential's cell as it was.", "In our tests the cohesive energies of 22 transition metals missed by 0.4 eV per atom on average, and a compound carries its elements' errors in proportion.", "The states at the Fermi level are averaged over about 0.1 eV.", "A label such as Ag1 counts that element's sites, in the structure's order.", "The formation energy is relative to fcc Ag, trigonal Se and orthorhombic S₈.", "Our list of phases has no other structure of this formula, so none was compared."], "caution": "Some of these results are doubtful; see the notes after them.", "structure": {"cell": {"a": 7.251, "b": 3.707, "c": 6.718, "beta": 113.39}, "sites": [["Ag", "2a", 0, 0, 0], ["Ag", "2a", 0.4855, 0, 0.4767], ["Se", "2a", 0.1788, 0, 0.7372], ["S", "2a", 0.8111, 0, 0.2339]], "relaxed_in": "r²SCAN", "before_relaxation": {"source": "a calculated one from the Open Quantum Materials Database", "space_group": "Cm", "cell": {"a": 7.497, "b": 3.753, "c": 6.707, "beta": 113.75}, "sites": [["Ag", "2a", 0, 0, 0], ["Ag", "2a", 0.4916, 0, 0.4772], ["Se", "2a", 0.1784, 0, 0.7417], ["S", "2a", 0.819, 0, 0.2358]]}}, "values": {"formation_energy_eV_per_atom": -0.053, "energy_above_hull_meV_per_atom": 55, "cohesive_energy_eV_per_atom": 2.86, "band_gap_eV": 0.0, "states_at_fermi_level_per_eV_per_atom": 0.3, "unenhanced_sommerfeld_coefficient_mJ_per_K2_per_mol_of_atoms": 0.72, "density_g_per_cm3": 6.55, "volume_Å3_per_atom": 20.72, "magnetic_order": "none", "dimensions_of_bonding": 3, "is_polar": true, "nearest_neighbours_Å": {"Ag–S": 2.46, "Ag–Se": 2.55}, "neighbours": {"Ag1": "3 S (1 at 2.46 and 2 at 2.86 Å) and 3 Se (1 at 2.57 and 2 at 2.95 Å) [AgS₃Se₃ octahedron, uneven bonds, angles 78 to 101°]", "Ag2": "3 S (2 at 2.46 and 1 at 3.36 Å) and 3 Se (2 at 2.55 and 1 at 3.33 Å) [AgS₃Se₃ octahedron, uneven bonds, angles 85 to 98°]", "Se": "6 Ag (3 at 2.55 to 2.57, 2 at 2.95 and 1 at 3.33 Å)", "S": "6 Ag (3 at 2.46, 2 at 2.86 and 1 at 3.36 Å)"}, "shortest_distances_of_other_pairs_Å": {"Ag–Ag": 3.7}, "lowest_mixture_of_other_formulas": [{"formula": "Ag2Se", "space_group": "P2_12_12_1", "share_of_atoms": 0.5, "formation_energy_eV_per_atom": -0.132, "structure_is_from": "the Materials Project"}, {"formula": "AgS2", "space_group": "Pa-3", "share_of_atoms": 0.375, "formation_energy_eV_per_atom": -0.08, "structure_is_by_analogy": true}, {"formula": "AgSe2", "space_group": "Pnnm", "share_of_atoms": 0.125, "formation_energy_eV_per_atom": -0.088, "structure_is_by_analogy": true}], "energy_above_that_mixture_meV_per_atom": 55}, "notes_on_the_results": {"notes": ["In a separate calculation of its elastic constants at 0 K, a strain lowered the structure's energy, so it came out mechanically unstable. These values are for it undistorted.", "Through its 3 Se and 3 S, each Ag shares edges with 12 Ag, and corners with 6 Ag (Ag–S/Se–Ag 160 to 171°).", "No lower state came from starting with parallel spins."]}, "run_times": {"relaxation_and_ground_state": ["The learned potential PET-MAD, first guess at the structure, which DFT may not use (4 atoms): 15 s on 4 vCPUs (AMD EPYC).", "r²SCAN single point, 4 runs (4 atoms): from 11 s (400 k-points, light settings) to 23 s (400 k-points, spin-polarised, light settings) on 4 vCPUs (AMD EPYC), summing to 67 s.", "r²SCAN relaxation, 2 runs (4 atoms): 11 s (500 k-points, 5 steps) and 40 s (2,592 k-points, 6 steps) on 16 vCPUs (AMD EPYC).", "r²SCAN single point with band energies (4 atoms, 540 k-points, bands at 710 k-points): 14 s on 16 vCPUs (AMD EPYC).", "Together these used 23 vCPU-minutes."]}}